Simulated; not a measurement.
{"formula": "RbPu(CO3)2", "space_group": "C2/c", "property": "refractive index and optical absorption", "method": {"name": "r²SCAN by independent particles, moved to HSE06's gap, without excitons, local fields, phonons or spin–orbit coupling", "program": "dft", "known_error": "We have no test on magnets, and in our tests on 54 other crystals with direct gaps over 1.2 eV, it missed the refractive index measured below the gap by 3% on average."}, "notes": ["Spin–orbit coupling, which is left out, splits a partly filled f shell, and may change the gap and this spectrum markedly.", "The onsets share the error of HSE06's gap. We have no test on such magnets, and in our tests on four magnetic dioxides of actinides HSE06 missed the measured gap by 0.3 eV on average.", "The remaining notes are on the crystal's structure and ground state.", "A partly filled 5f shell has several states in r²SCAN, and a calculation can end in one that is up to 0.1 eV per atom above the lowest, with another gap and another ranking of the magnetic orders.", "r²SCAN puts the filled 5f levels of plutonium too high and the empty ones too low, so the real gap may be much wider than r²SCAN's, as it was by 1.5 to 2 eV in our tests of three dioxides.", "With spin–orbit coupling a gap in r²SCAN is usually too narrow, so it needn't be nearer the real one than the gap without.", "r²SCAN can choose the wrong magnetic order, or give one to a crystal that really has none."], "caution": "Some of these results are doubtful; see the notes after them.", "values": {"refractive_index_at_long_wavelengths": 1.65, "electronic_permittivity": 2.71, "refractive_index_at_589_nm": 1.66, "refractive_index_at_589_nm_by_polarisation": {"at 18° from c": 1.6, "along b": 1.69, "at 39° from a": 1.71}, "birefringence_at_long_wavelengths": 0.101, "birefringence_at_589_nm": 0.107, "abbe_number": 50, "onset_of_direct_absorption_at_1_per_μm_eV": 3.64, "onset_above_band_gap_eV": 0.01, "onset_of_direct_absorption_at_10_per_μm_eV": 5.51, "direct_absorption_at_589_nm_per_μm": 0, "efficiency_of_an_ideal_solar_cell_0.5_μm_thick_by_direct_absorption_percent": 0.5}, "structure": {"cell": {"a": 8.893, "b": 9.773, "c": 7.149, "beta": 111.04}, "sites": [["Rb", "4e", 0, 0.118, 0.25], ["Pu", "4e", 0, 0.6068, 0.25], ["C", "8f", 0.2262, 0.382, 0.2546], ["O", "8f", 0.0865, 0.3821, 0.1092], ["O", "8f", 0.1749, 0.2159, 0.7244], ["O", "8f", 0.2424, 0.0172, 0.6226]], "relaxed_in": "r²SCAN", "starting_structure": "a calculated one from the Alexandria database"}, "ground_state": {"method": "r²SCAN", "program": "dft", "energy_above_hull_meV_per_atom": 0, "magnetic_order": "antiferromagnetic"}, "notes_on_the_results": {"notes": ["Every transition is moved up by 2.72 eV, which makes the least direct gap 3.63 eV, as in HSE06. That is also its band gap.", "The transition across r²SCAN's least direct gap is forbidden or nearly so: its Kane energy 2|p|²/m is under 0.01 eV. No transition at that point up to 3.0 eV higher has a mean Kane energy of 1 eV.", "Some polarisation reaches 1 per μm at 3.63 eV, but from 4.13 to 4.55 eV none does, and only at 5.04 eV do they all. The first polarisation lies at 39° from a and the last along b, 90° apart. In between, the strongest absorption falls back to 0.00 per μm, at 4.26 eV.", "Up to 11 eV, the mean ε₂, smoothed by 0.1 eV, has peaks of 0.54 at 5.6 eV, 0.89 at 7.1 eV, 0.87 at 8.3 eV and 3.1 at 10.2 eV.", "The shift exceeds the gap that it corrects, so the strength of the absorption near the edge is uncertain. Where that absorption is strong, the index is uncertain too, even at long wavelengths. In a magnet one shift for all transitions is crude, and those within an ion's own shell, which colour many such crystals, are missing. Local fields, which are strong in a molecule or a molecular ion, would lower the index most along its bonds, and can halve the birefringence, though they hardly changed a carbonate's. With Pu, spin–orbit coupling could lower the edge by anything from almost nothing to about 1.2 eV, and no value from this spectrum is corrected for that. If p, d or f levels of Pu form a band edge, spin–orbit coupling mixes them, which can brighten a weak or forbidden transition, though not one that parity forbids, and can shrink the spread between polarisations. r²SCAN misplaces the f levels of Pu, so the transitions from or to them are unreliable.", "A weaker band lies below the main absorption, and the onset at 1 per μm may be either's.", "The remaining notes are on the crystal's structure and ground state.", "The ground state's moments on plutonium are the spins alone, without the orbital moments that spin–orbit coupling brings. The real moments on plutonium, and their order, may be quite different, or they may vanish.", "The ground state's band edges weren't searched for again with spin–orbit coupling, so its gap with that may be too wide."]}, "run_times": {"this_property": ["HSE06 single point with band energies, 2 runs (40 atoms, 20 k-points, bands at 7 k-points, spin-polarised): 13 to 22 min each on 32 vCPUs (Intel Xeon).", "PBEsol+U single point, 2 runs (40 atoms, 6 k-points, spin-polarised): 22 to 30 s each on 4 vCPUs (Intel Xeon).", "PBEsol+U search for the lowest filling of the orbitals (40 atoms, 6 k-points, spin-polarised, light settings): 1.8 min on 4 vCPUs (Intel Xeon).", "r²SCAN single point with independent-particle optics, 2 runs (40 atoms, 72 k-points, spin-polarised): 96 s (1 k-point for the optics, 100 empty bands) and 26 min (170 empty bands, k·p interpolation between the k-points) on 16 vCPUs.", "Together these used 26 vCPU-hours."]}}